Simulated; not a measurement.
{"formula": "MnFe2NiN", "space_group": "P4/mmm", "property": "optical response and colour of a metal", "method": {"name": "r²SCAN", "program": "dft", "known_error": "In our tests on 21 metals, its reflectance near 633 nm missed the measured one by 4 percentage points in the median, but by 19 to 28 in copper, TiN and AuAl₂, and in an earlier test by 38 in VN."}, "notes": ["The spectrum is that of independent particles, without local fields or spin–orbit coupling. The free electrons' damping isn't calculated, but taken as 0.1 eV. The transitions between bands are smeared by 0.1 eV, and their lifetimes, which would smooth peaks and dips, are left out.", "A reflectance is a flat surface's at normal incidence, and the colour is that of its mirror reflection in daylight. They and ε are means over polarisations. The film is free-standing and has that mean ε, and the sunlight is AM1.5G. The sphere is far smaller than the wavelength, and a value for a range is a mean over photon energy. The dip is the lowest clear local minimum from 390 to 750 nm, and its place is only rough.", "These are the figures of the magnetic order that is given, and can change much with that order. The plasma energy and colour can be far off if the moments are false.", "The lowest plasmon is taken as the first energy at which ε₁ rises through zero with an ε₂ under 2, or under 5 if that zero is sharp. The strongest peak of energy loss can lie far higher. Over 8 eV ε₁ often grazes zero, so the plasmon can be many eV wide, and another zero could have counted. Its energy hasn't been tested against measurement.", "The remaining notes are on the crystal's structure and ground state.", "r²SCAN can give a metal moments that are too large, or that the real one lacks, and can choose the wrong order."], "structure": {"cell": {"a": 3.764, "c": 3.919}, "sites": [["Mn", "1a", 0, 0, 0], ["Fe", "2e", 0, 0.5, 0.5], ["Ni", "1c", 0.5, 0.5, 0], ["N", "1b", 0, 0, 0.5]], "relaxed_in": "r²SCAN", "starting_structure": "a calculated one from the Alexandria database"}, "values": {"unscreened_plasma_energy_of_free_electrons_eV": 3.28, "least_unscreened_plasma_energy_over_polarisations_eV": 3.1, "polarisation_of_plasmon_and_onset": "along c", "lowest_plasmon_eV": 12.71, "interband_onset_eV": null, "reflectance_percent": {"450 nm": 48, "550 nm": 46, "633 nm": 45, "650 nm": 45}, "permittivity_at_633_nm": {"ε1": 6.0, "ε2": 15}, "dip_in_reflectance": {"wavelength_nm": 660, "reflectance_percent": 45}, "interband_ε2": {"0.5 eV": 39, "0.75 eV": 30, "1 eV": 27, "1.25 eV": 23, "1.5 eV": 18, "2 eV": 14, "3 eV": 16, "5 eV": 8.1}, "colour_CIELAB": {"L*": 73, "a*": -1, "b*": -3, "C*": 3}, "sunlight_absorbed_by_an_opaque_piece_percent": 49, "daylight_through_a_10_nm_film_percent": 27, "width_of_hyperbolic_range_eV": 0.0, "absorption_of_a_small_sphere_in_water_um2_per_um3": {"400 to 700 nm": 13, "700 to 1350 nm": 6.6}, "mean_interband_ε2_from_800_to_2500_nm": 27}, "ground_state": {"method": "r²SCAN", "program": "dft", "energy_above_hull_meV_per_atom": 134, "magnetic_order": "ferromagnetic"}, "notes_on_the_results": {"notes": ["The free electrons' plasma energy is 3.28 eV (3.1 across c and 3.6 along c). The plasmon is given for light polarised along c, where the crystal conducts best. That polarisation's ε₁ first rises through zero at 1.04 eV, but with an ε₂ of 26 that is too damped to count as a plasmon. The lowest zero that is sharp, or has little loss, is the plasmon at 12.71 eV.", "Up to 8 eV, the mean ε₂ of the transitions between bands has a local peak of 18 at 2.5 eV. For light polarised along c, the ε₂ of the transitions between bands is already over 1 at 0.3 eV, the lowest energy that is looked at, so no onset is given. A clear window, in which it stays under 1 just above the plasmon, is looked for only where the plasmon lies under 5 eV.", "At 633 nm, depending on the polarisation, it reflects 43% across c and 48% along c, a contrast of 6 points by the unrounded values.", "The absorption of a small sphere of it in water has no strong, clear peak between 0.5 and 5 eV, but rises to 59 μm² per μm³ by 5 eV. The sphere's plasmon needs ε₁ near −3.5 and a small ε₂.", "From 3.13 eV to 3.69 eV, ε₁ is negative for one polarisation and positive for another, and that is the widest of several such stretches. But to count as hyperbolic it has to be larger in size than ε₂ in both, and no such range is 0.05 eV wide. Within that stretch it comes nearest at 3.36 eV, where ε is −2.0 + 14i across c and 1.4 + 13i along c."]}, "run_times": {"this_property": ["r²SCAN single point with independent-particle optics (5 atoms, 1,568 k-points, 392-point k-mesh for the optics, 80 bands, k·p interpolation between the k-points, spin-polarised): 62 s on 4 vCPUs (AMD EPYC)."]}}